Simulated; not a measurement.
{"material": "amorphous Al₇₂Si₂₂Ba₆ oxide", "nominal_atomic_percent": {"Al": 27.91, "Ba": 2.33, "O": 61.24, "Si": 8.53}, "how_its_cells_were_made": "The learned potential PET-MAD-S 1.6 cooled 6 melts of about 100 atoms (starting temperature 3800 to 4300 K) at 84 to 95 K/ps, with its pressure corrected to DFT's, to 45% of their starting temperature, and then to 300 K in a few ps. VASP, in r²SCAN+rVV10 without spin, then relaxed each glass's atoms and volume at 0 K. Springs kept the hot anions from pairing. So fast a quench leaves more disorder than a real glass has, and the composition may really crystallise or unmix.", "cell": "Number 1 of 6. One cell's values scatter about the glass's.", "atoms_in_the_cell": {"Al": 28, "Ba": 2, "O": 62, "Si": 9}, "structure": {"method": "A learned potential's quench, last relaxed in r²SCAN+rVV10 by our DFT code.", "cubic_cell_side_angstrom": 10.79, "positions_angstrom": {"Al": [[10.72, 2.27, 2.3], [2.99, 1.68, 10.08], [8.05, 7.03, 5.07], [8.33, 9.03, 7.16], [5.94, 8.84, 5.18], [9.85, 0.55, 6.04], [7.12, 5.39, 2.96], [8.38, 1.22, 8.66], [2.95, 4.25, 5.27], [3.6, 6.65, 7.64], [10.04, 2.95, 10.71], [0.7, 1.0, 8.88], [2.69, 8.43, 3.91], [10.25, 5.32, 3.78], [5.74, 3.08, 4.12], [2.2, 1.54, 6.72], [9.88, 5.61, 6.47], [8.49, 3.22, 4.08], [3.52, 9.4, 6.25], [1.91, 4.13, 0.22], [5.35, 8.65, 8.24], [10.75, 3.07, 6.04], [6.97, 6.45, 7.91], [5.34, 5.38, 5.56], [8.01, 9.01, 3.0], [0.24, 8.32, 5.63], [8.34, 0.3, 0.9], [1.35, 9.89, 0.06]], "Ba": [[6.21, 2.77, 0.29], [4.52, 6.75, 0.32]], "O": [[2.72, 5.88, 8.92], [4.55, 3.54, 5.38], [7.19, 2.93, 5.37], [2.45, 4.61, 3.67], [9.16, 3.92, 6.93], [6.51, 9.81, 3.66], [6.93, 5.56, 1.2], [8.78, 4.11, 0.09], [6.18, 7.02, 5.52], [8.43, 6.53, 6.82], [8.16, 9.22, 1.12], [7.91, 8.84, 5.45], [7.32, 2.48, 8.08], [9.55, 1.58, 1.12], [4.4, 0.75, 10.36], [5.17, 1.49, 3.49], [3.07, 7.1, 2.89], [5.23, 6.76, 8.31], [5.26, 9.08, 9.99], [0.7, 3.13, 0.98], [4.85, 10.14, 1.73], [0.47, 5.87, 7.46], [10.02, 7.01, 5.0], [1.82, 3.09, 6.02], [9.18, 6.79, 0.54], [0.74, 9.97, 9.02], [3.47, 8.41, 7.74], [1.95, 8.23, 5.54], [0.64, 1.03, 3.22], [1.49, 0.85, 10.62], [9.25, 8.74, 9.53], [7.73, 0.64, 10.11], [4.2, 8.95, 4.62], [10.0, 1.9, 9.25], [9.93, 3.61, 3.08], [2.48, 5.46, 1.12], [10.68, 10.05, 5.17], [7.16, 3.38, 2.9], [9.44, 10.04, 3.04], [2.8, 0.14, 6.09], [6.51, 4.83, 6.96], [0.69, 7.39, 9.44], [7.11, 8.3, 8.11], [5.36, 9.61, 6.7], [8.43, 5.19, 4.25], [1.37, 9.31, 3.14], [8.73, 0.04, 7.32], [10.19, 8.57, 7.22], [7.02, 0.79, 1.88], [0.02, 4.64, 5.28], [0.33, 1.36, 7.01], [9.58, 2.01, 5.1], [7.48, 5.82, 9.45], [0.67, 4.61, 9.8], [10.75, 9.1, 0.74], [5.65, 5.05, 3.84], [7.7, 7.3, 3.27], [3.63, 5.72, 6.14], [2.31, 1.7, 8.45], [0.53, 6.15, 2.73], [3.35, 3.25, 10.62], [2.94, 9.29, 0.24]], "Si": [[2.11, 5.83, 2.66], [5.79, 0.22, 2.75], [0.18, 10.31, 3.51], [7.52, 3.53, 6.88], [1.1, 5.88, 8.91], [4.39, 10.03, 0.16], [10.67, 8.61, 8.77], [8.14, 5.59, 0.08], [9.36, 8.39, 0.34]]}}, "density": {"method": "The volume that VASP's r²SCAN+rVV10 gave after the learned potential's quench.", "known_error": "It was 4% from the measured density (root mean square) in 45 oxide glasses and dense films.", "g_per_cm3": 3.01}, "thermal_conductivity": {"method": "Calculated by the harmonic theory of Allen and Feldman, in r²SCAN+rVV10 without spin, by our plane-wave PAW DFT code. That relaxed the cell's atoms again at its volume, to 0.003 eV/Å, and found its force constants by perturbation theory, at 500 eV and Γ. They were interpolated to 4×4×4 wavevectors, with the long-ranged forces of the Born charges. A mode's diffusivity sums its couplings to the others by the heat flux, and we gave that sum's delta function a Gaussian's standard deviation of 1.5 meV, which is four spacings of the lower half of the modes. The modes have Bose–Einstein statistics, and the structure is frozen at every temperature. Anharmonicity, the long free paths of sound waves, any electrons' heat and a film's interfaces are left out.", "known_error": "It usually reads low, and it failed its check on films. For about 55 bulk oxide glasses at room temperature, it gave a median 0.8 of the measured value, and 0.65 to 1.1 for eight in ten. About a quarter of those were measured as diffusivities, which we multiplied by our own heat capacities. For 19 oxide and nitride films the median was 0.8 too, but that range was 0.5 to 1.6, and it predicted the changes between one laboratory's films no better than assuming none. In–Zn and In–Ga–Zn oxides read 0.45 to 0.75, and no oxide of Hf or Zr could be checked. Other temperatures are nearly unchecked, and the cold values can be much lower still, as Si₃N₄'s was at 100 K.", "at_300_k_w_per_m_k": 1.04, "along_x_y_and_z_at_300_k_w_per_m_k": [0.956, 1.13, 1.02], "by_temperature_w_per_m_k": {"100 K": 0.436, "150 K": 0.655, "200 K": 0.822, "250 K": 0.945, "300 K": 1.04, "400 K": 1.16, "500 K": 1.23, "600 K": 1.27}}, "dielectric_response": {"method": "Perturbation theory in r²SCAN+rVV10 by our DFT code, on a shifted 2×2×2 mesh, with the ions' part from the harmonic modes at Γ. One soft mode can dominate that part in a cell.", "known_error": "These weren't themselves checked against measurements. In 356 oxide cells both constants were a median 2% above those of a method in VASP, whose static constant erred by about 25% against measured oxides. That one was 1.6 to 1.8 times too high for five of nine films with much La or Zr, and only 0.4 to 0.6 of the four highest measured constants, those of Nb₂O₅, SrTa₂O₆, LaLuO₃ and a bismuth borate.", "electronic_dielectric_constant": 2.6, "static_dielectric_constant": 7.63, "mean_born_charges_e": {"Al": 2.69, "Ba": 2.66, "O": -1.76, "Si": 3.13}}, "run_times": ["r²SCAN+rVV10 relaxation, perturbation theory with a field and Allen–Feldman sums in our DFT code (101 atoms): 373 s on 16 vCPUs (AMD EPYC)."]}